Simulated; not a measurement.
{"formula": "SrCoF4", "space_group": "I4/mcm", "property": "lattice thermal conductivity", "of": {"temperature_K": 300}, "method": {"name": "harmonic phonons by finite displacements in r²SCAN+U", "program": "Our DFT code for the forces and phonopy 4.13 for the interpolation, with our own scripts for the force constants and sums", "known_error": "In our tests of r²SCAN, 11 of 136 crystals with a measured structure had an imaginary mode, and in 7 crystals whose lowest mode was at 20i to 73i cm⁻¹, VASP's lay within 9 cm⁻¹ of it."}, "notes": ["Wavevectors q are in the reciprocal axes of the conventional cell.", "The remaining notes are on the crystal's structure and ground state.", "In our tests on five chlorides and bromides, the gap in r²SCAN with a U was up to 1.5 eV too narrow. We have tested no fluoride, whose gap may be several eV too narrow.", "r²SCAN+U can choose the wrong magnetic order, or give one to a crystal that really has none."], "caution": "Some of these results are doubtful; see the notes after them.", "structure": {"cell": {"a": 5.596, "c": 10.892}, "sites": [["Sr", "4a", 0, 0, 0.25], ["Co", "4d", 0, 0.5, 0], ["F", "16l", 0.185, 0.685, 0.1217]], "relaxed_in": "r²SCAN+U (U = 2.3 eV on Co)", "starting_structure": "a calculated one from the Alexandria database"}, "values": {"conductivity_W_per_m_K": null}, "ground_state": {"method": "r²SCAN+U", "program": "our DFT code", "energy_above_hull_meV_per_atom": 69, "magnetic_order": "antiferromagnetic"}, "notes_on_the_results": {"notes": ["No conductivity was calculated, since the Boltzmann equation needs every phonon to be real.", "There are imaginary modes at 4 of the 4 wavevectors that were calculated. The lowest calculated mode is 76i cm⁻¹ at q = (1/2, 1/2, 0). It has 80% of its kinetic energy on Co and 15% on F, and moves the atoms mostly perpendicular to c. Co moves furthest. So the crystal would distort at 0 K, unless zero-point motion prevents it. Heat can make such a structure stable, which harmonic phonons can't show.", "The remaining notes are on the crystal's structure and ground state.", "Another structure of this formula, one built by analogy with a form of BaCoF₄, in space group Cmc2_1, lies 40 meV per atom below the crystal."]}, "run_times": {"this_property": ["Our DFT code, r²SCAN+U single point, 9 runs (12 atoms, 4×4×4 k-mesh, spin-polarised): 21 to 96 s each on 4 vCPUs (Intel Xeon), summing to 8.3 min.", "Our DFT code, r²SCAN+U single point, 19 runs (24 atoms, 32 k-points, spin-polarised): 35 to 75 s each on 16 vCPUs (Intel Xeon), summing to 16 min.", "Our DFT code, PBEsol+U single point, 5 runs (12 atoms, spin-polarised): from 6 s (75 k-points) to 25 s (245 k-points) on 4 vCPUs (Intel Xeon), summing to 56 s.", "Our DFT code, PBEsol+U search for the lowest filling of the orbitals, 2 runs (12 atoms, 16 k-points, spin-polarised, light settings): 6 s to 1.9 min each on 4 vCPUs (Intel Xeon).", "Our DFT code, PBEsol+U relaxation (12 atoms, 75 k-points, spin-polarised, 6 steps): 18 s on 4 vCPUs (Intel Xeon).", "Our DFT code, PBEsol+U single point with band energies (12 atoms, 245 k-points, bands at 102 k-points, spin-polarised): 21 s on 16 vCPUs (Intel Xeon).", "Our DFT code, PBEsol+U single point with band energies (12 atoms, 245 k-points, bands at 10 k-points, spin-polarised): 23 s on 4 vCPUs (Intel Xeon).", "Our DFT code, PBEsol+U DFPT permittivity and Born charges with their ground state (12 atoms, 75 k-points, further k-points of its own for the field's response, spin-polarised): 48 s on 16 vCPUs (Intel Xeon).", "phonopy, phonon spectrum and thermal properties from given force constants (12 atoms): 6 s on 4 vCPUs (AMD EPYC).", "phonopy, phonon density of states from given force constants (12 atoms): 3 s on 4 vCPUs (AMD EPYC).", "Together these used 5.4 vCPU-hours."]}}